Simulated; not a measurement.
{"reaction": "InH(NMe2)2 → InH(NMe2) + NMe2", "what": "Loss of NMe2 from bis(dimethylamido)hydridoindium as a radical, in the gas", "ligands": {"NMe2": "dimethylamido"}, "about": "Each species is calculated as one uncharged molecule in vacuum, in its lowest form found, whatever its form in a real solid, liquid or vapour. Molecules are chosen to fill series, and some have never been made.", "series": ["Loss of NMe2 from MH(NMe2)2 as a radical, in the gas", "Loss of X from InHX2 as a radical, in the gas", "Loss of NMe2 from In(NMe2)2Z as a radical, in the gas", "Loss of NMe2 from In(NMe2)ₙH₃₋ₙ as a radical, in the gas"], "method": {"program": "The DFT code, in Gaussian basis sets, with all electrons and scalar relativity (X2C).", "structures": "Shapes, conformers and spins were searched with the learned potential OrbMol-v2. The lowest few of each spin were then relaxed in PBE0-D3(BJ), which also gave the harmonic vibrations. That used x2c-TZVPPall on C and H, and the energies' basis on other atoms.", "energies": "Single points on those structures, each with a search for lower electronic states, in x2c-TZVPPall (quadruple zeta from K on) with added diffuse functions, and with no counterpoise correction. Open shells are unrestricted, and so is a singlet where that lowers it. Each species has the spin that is lowest in ωB97M-V, which is the main method. ωB97M(2) is a double hybrid.", "CCSD(T)": "On restricted Hartree–Fock orbitals, in x2c-TZVPPall, plus MP2's change on going to x2c-QZVPPall with added diffuse functions. Hf to Hg instead have cc-pwCVTZ-PP and cc-pwCVQZ-PP, with core potentials. The valence is correlated, with any shells just under it, and the rest is frozen. It isn't extrapolated to a complete basis.", "thermal_terms": "An ideal gas at 1 bar, of rigid rotors with PBE0-D3(BJ)'s unscaled harmonic vibrations. The entropy of modes under about 100 cm⁻¹ is damped by Grimme's formula. Only one conformer counts, so entropies and free energies of floppy molecules are rough. All the methods share these terms, and the spin–orbit shift.", "charges_and_bond_orders": "Intrinsic charges and spin populations come from the DFT code's own form of intrinsic atomic orbitals, and bond orders are Wiberg–Mayer indices in similar orbitals.", "spin_orbit_coupling": "Its shift is that of self-consistent two-component PBE0, in a triple-zeta basis with spin–orbit core potentials on heavy atoms. A light degenerate radical has its first-order lowering instead, and a free F, Cl or Br atom has its hydride's shift plus that lowering (an atom's from the DFT code's built-in PBE atom)."}, "check_against_measurements": "This reaction counts as unchecked, as the check had too few cases like it. On 36 measured main-group bond enthalpies (nearly all to H, halogens or alkyls, and none of them to Ga or In), ωB97M-V is off by a mean of 10 kJ/mol (3.1%), and passes the marks that were set beforehand.", "check_of_the_search": "Of 139 random reactions that were searched again, with 2.5 times the effort and other random starts, 0 of 263 species and 2 of 32 saddles came out over 4 kJ/mol lower. The largest fall in a barrier was 41 kJ/mol (13%). The reaction enthalpies moved by a mean of 0.1 kJ/mol (0.04%). That leaves out 1 whose repeat hadn't ended.", "products_less_reactants": {"enthalpy_at_298_K_kJ_per_mol": {"ωB97M-V": 245.9, "PBE0-D3(BJ)": 229.2, "r²SCAN-D4": 214.2, "ωB97M(2)": 251.3, "CCSD(T)": 250.8}, "agreement": "The 5 values agree on its sign. They span 37 kJ/mol, or 15% of ωB97M-V's.", "its_parts_kJ_per_mol": {"ωB97M-V electronic energy": 258.7, "spin–orbit shift": -0.1, "PBE0-D3(BJ) zero-point energy": -14.1, "heating to 298 K": 1.3}, "PBE0-D3(BJ)_entropy_at_298_K_J_per_mol_K": 185, "ωB97M-V_Gibbs_energy_at_1_bar_kJ_per_mol": {"298 K": 191, "500 K": 151, "700 K": 113}, "D3(BJ)_dispersion's_part_of_PBE0's_value_kJ_per_mol": 10.3}, "the_broken_bond_in_PBE0-D3(BJ)": {"ligand": "NMe2", "distances_Å": {"In–N": 2.018}, "bond_order": 0.92, "relaxed_force_constant_N_per_m": 289, "ligand's_intrinsic_charge_e": -0.34, "ligand's_Bader_charge_e": -0.54, "electronic_energy_to_part_the_unrelaxed_fragments_kJ_per_mol": 246, "their_relaxation_afterwards_kJ_per_mol": {"the rest": -4, "the ligand": -1}}, "ceilings_on_the_rate": {"method": "A rough ceiling, as no path was searched: the equilibrium constant, times the rate at which the two products would rejoin if every collision of hard spheres 5 Å across did so, and at most kT/h. A barrier to rejoining, a change of spin or the need to line up makes the real rate lower, perhaps by powers of ten. It's the forward rate alone, in the high-pressure limit, so a small molecule at a reactor's pressure can be far slower, and a surface far faster. The rates aren't checked against measurements, and an error of 10 kJ/mol changes one 8-fold at 300 °C. The methods share their entropies, whose error can be tenfold too, and isn't in the spread.", "200 °C": {"log10_of_the_rate_per_s": {"ωB97M-V": -7.5, "PBE0-D3(BJ)": -5.6, "r²SCAN-D4": -4.0, "ωB97M(2)": -8.1, "CCSD(T)": -8.0}, "spread_across_methods_in_powers_of_ten": 4.1, "in_ωB97M-V": {"set_by": "the products' parting", "ΔH_kJ_per_mol": 244, "log10_of_the_prefactor_of_exp(−ΔH/RT)_per_s": 19.5}}, "300 °C": {"log10_of_the_rate_per_s": {"ωB97M-V": -2.7, "PBE0-D3(BJ)": -1.2, "r²SCAN-D4": 0.2, "ωB97M(2)": -3.2, "CCSD(T)": -3.2}, "spread_across_methods_in_powers_of_ten": 3.4, "in_ωB97M-V": {"set_by": "the products' parting", "ΔH_kJ_per_mol": 243, "log10_of_the_prefactor_of_exp(−ΔH/RT)_per_s": 19.5}}, "400 °C": {"log10_of_the_rate_per_s": {"ωB97M-V": 0.6, "PBE0-D3(BJ)": 1.9, "r²SCAN-D4": 3.1, "ωB97M(2)": 0.2, "CCSD(T)": 0.2}, "spread_across_methods_in_powers_of_ten": 2.9, "in_ωB97M-V": {"set_by": "the products' parting", "ΔH_kJ_per_mol": 242, "log10_of_the_prefactor_of_exp(−ΔH/RT)_per_s": 19.4}}}, "species": [{"species": "InH(NMe2)2", "name": "bis(dimethylamido)hydridoindium", "formula": "C4H13InN2", "spin": "singlet", "starts_relaxed": {"by the learned potential": 32, "by DFT, until clearly higher": 1}, "in_PBE0-D3(BJ)": {"bonds_to_the_centre": [{"ligand": "H", "count": 1, "distances_Å": {"In–H": 1.708}, "bond_order": 0.92, "relaxed_force_constant_N_per_m": 198, "ligand's_intrinsic_charge_e": -0.17}, {"ligand": "NMe2", "count": 2, "distances_Å": {"In–N": 2.018}, "bond_order": 0.92, "relaxed_force_constant_N_per_m": 289, "ligand's_intrinsic_charge_e": -0.34}], "angles_degrees": {"H–In–N": [120], "N–In–N": [119]}, "centre's_charge_e": {"intrinsic": 0.86, "Bader": 1.41}, "dipole_moment_D": 0.12, "highest_filled_level_eV": -5.61, "orbital_gap_eV": 4.89, "zero_point_energy_kJ_per_mol": 442.0, "entropy_at_298_K_J_per_mol_K": 442, "strongest_harmonic_infrared_bands_[cm⁻¹,km/mol]": [[440, 142], [1005, 196], [1241, 144], [2955, 578], [2981, 244]], "atoms_Å": "In 0.000 0.000 0.000; H -1.630 0.472 -0.196; C 1.816 -1.865 1.678; N 0.530 -1.254 1.490; C -0.388 -1.580 2.549; H 1.723 -2.956 1.794; H 2.471 -1.689 0.824; H 2.331 -1.493 2.578; H -1.370 -1.136 2.374; H -0.035 -1.223 3.530; H -0.529 -2.668 2.639; C 2.842 0.522 -1.115; N 1.422 0.688 -1.256; C 1.072 1.371 -2.472; H 3.100 0.087 -0.150; H 3.363 1.490 -1.183; H 3.269 -0.123 -1.899; H -0.008 1.518 -2.548; H 1.545 2.364 -2.529; H 1.392 0.815 -3.368"}}, {"species": "InH(NMe2)", "name": "(dimethylamido)hydridoindium", "formula": "C2H7InN", "spin": "doublet", "⟨S²⟩_in_ωB97M-V": 0.754, "starts_relaxed": {"by the learned potential": 24, "by DFT, until clearly higher": 1}, "in_PBE0-D3(BJ)": {"bonds_to_the_centre": [{"ligand": "H", "count": 1, "distances_Å": {"In–H": 1.763}, "bond_order": 0.92, "relaxed_force_constant_N_per_m": 151, "ligand's_intrinsic_charge_e": -0.16}, {"ligand": "NMe2", "count": 1, "distances_Å": {"In–N": 2.037}, "bond_order": 0.99, "relaxed_force_constant_N_per_m": 269, "ligand's_intrinsic_charge_e": -0.33}], "angles_degrees": {"H–In–N": [115]}, "centre's_charge_e": {"intrinsic": 0.49, "Bader": 0.85}, "centre's_intrinsic_spin_population": 0.79, "dipole_moment_D": 0.4, "highest_filled_level_eV": -5.64, "orbital_gap_eV": 2.91, "zero_point_energy_kJ_per_mol": 225.2, "entropy_at_298_K_J_per_mol_K": 348, "strongest_harmonic_infrared_bands_[cm⁻¹,km/mol]": [[433, 72], [996, 108], [1605, 229], [2960, 272], [2987, 107]], "atoms_Å": "In 0.000 0.000 0.000; H -0.160 0.926 -1.492; C 2.275 -1.424 1.542; N 1.890 -0.652 0.393; C 2.994 -0.382 -0.489; H 3.040 -0.907 2.143; H 1.418 -1.613 2.192; H 2.699 -2.398 1.258; H 2.673 0.203 -1.355; H 3.451 -1.309 -0.868; H 3.791 0.185 0.016"}}, {"species": "NMe2", "name": "dimethylaminyl radical", "formula": "C2H6N", "smiles": "C[N]C", "spin": "doublet", "⟨S²⟩_in_ωB97M-V": 0.754}], "run_times": ["search over shapes, conformers and spins, with the learned potential OrbMol-v2, 3 runs (9 to 20 atoms): 11 to 149 s each on 4 vCPUs (AMD EPYC).", "PBE0-D3(BJ) relaxations and vibrations, in the DFT code (20 atoms): 197 s on 8 vCPUs (AMD EPYC).", "single points in four functionals, with PBE0's charges and bond orders, in the DFT code (20 atoms): 120 s on 8 vCPUs (AMD EPYC).", "PBE0-D3(BJ) relaxations and vibrations, in the DFT code, 2 runs (9 to 11 atoms): 16 to 160 s each on 4 vCPUs (AMD EPYC).", "single points in four functionals, with PBE0's charges and bond orders, in the DFT code, 2 runs (9 to 11 atoms): 31 to 110 s each on 4 vCPUs (AMD EPYC).", "PBE0 single points without and with spin–orbit coupling, in the DFT code (20 atoms): 19 s on 8 vCPUs (AMD EPYC).", "CCSD(T) in a triple-zeta basis, and MP2 in a quadruple-zeta one, in the DFT code, 2 runs (11 to 20 atoms): 124 to 344 s each on 16 vCPUs (AMD EPYC).", "PBE0 single points without and with spin–orbit coupling, in the DFT code, 2 runs (9 to 11 atoms): 23 to 49 s each on 4 vCPUs (AMD EPYC).", "CCSD(T) in a triple-zeta basis, and MP2 in a quadruple-zeta one, in the DFT code (9 atoms): 28 s on 8 vCPUs (AMD EPYC).", "PBE0-D3(BJ) single points of the two unrelaxed fragments, in the DFT code (11 atoms): 12 s on 4 vCPUs (AMD EPYC)."]}